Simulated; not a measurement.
{"material": "amorphous Sc₀.₇Ta₀.₃O₁.₈ on GaN", "family": "amorphous insulators on GaN and silicon carbide", "design": {"channel": "GaN", "host": "Sc", "guest": "Ta", "share": 0.3, "nitrogen": 0}, "what": "one periodic stack of amorphous Sc₀.₇Ta₀.₃O₁.₈ and GaN(0001), with two interfaces", "formula": "Ga120Sc28Ta12H18N120O81", "method": "Quenched from the melt with the learned potential PET-MAD, and partly relaxed in r²SCAN with the channel's inner planes held. The barriers use this stack's line-up, HSE06 edges for the channel, and dielectric-dependent PBE0 edges for the vibrating glass. The channel is two mirrored halves, whose backs are capped with hydrogen and face each other across a gap.", "check_against_measurements": {"summary": "Barriers for holes were compared with 18 photoemission values from three groups, mostly of simple oxides on GaN. A change of insulator within one group's values was 0.63 eV off, against 1.03 eV for predicting no change, but among the metal oxides alone it was hardly better than predicting no change. Barriers for electrons failed the same check (1.6 eV off, no better than no change), and oxynitrides, the interface's own dipole and the other properties are unchecked.", "properties": {"barrier for holes": {"bar": "missed, with an error in a change of 0.63 eV, where 0.5 was allowed and predicting no change gives 1.03", "least_change_taken_as_resolved": "0.65 eV"}}, "failed": {"barrier for electrons": "an error in a change of 1.63 eV, against a bar of 0.50 and 1.60 for predicting no change"}}, "known_limit": "Against 12 measured cases on GaN and SiC, ten of this method's conduction edges were within about 0.8 eV, as often high as low. MgO's was about 3 eV too low, and that of an oxide of Al and Ti 1.5 eV too high. So a change in the barrier for electrons between insulators was no better than predicting none.", "caveats": ["By our own rule, a cell is partly crystallised if its cations' strongest Bragg peak is over half a perfect crystal's. Glassy ones have 0.15 to 0.4 of it, and some lie between.", "The hybrid's gaps of these glasses can miss those of real films by about 2 eV either way. Silica's is 9.9 eV against a measured 8.9 (Afanas'ev and Stesmans, 2000), and MgO's barriers on GaN are 2.3 eV for holes and 0.1 for electrons, against a measured 1.2 and 2.8 (Supardan and colleagues, 2019)."], "quench_ps": 13.8, "partly_crystallised": false, "strongest_bragg_peak_of_the_cations": 0.439, "barriers_ev": {"electrons": 1.303, "holes": 1.389}, "r2scan_gap_at_one_k_point_ev": 2.165, "largest_force_left_ev_angstrom": 0.167, "structure_from_learned_potential": {"lattice_angstrom": [[9.567, 5.524, 0.0], [-9.567, 5.524, 0.0], [0.0, 0.0, 46.815]], "sites_fractional": [["Ga", 0.0023, 0.5027, 0.5978], ["Ga", 0.1702, 0.8343, 0.601], ["Ga", 0.0061, 0.0023, 0.5993], ["Ga", 0.1684, 0.3338, 0.5999], ["Ga", 0.3371, 0.6706, 0.5988], ["Ga", 0.3348, 0.1684, 0.6003], ["Ga", 0.5037, 0.5011, 0.5988], ["Ga", 0.6693, 0.837, 0.5983], ["Ga", 0.5034, 0.0019, 0.5995], ["Ga", 0.6678, 0.3335, 0.5989], ["Ga", 0.8377, 0.6722, 0.5988], ["Ga", 0.8357, 0.1701, 0.5992], ["N", 0.1698, 0.6687, 0.5856], ["N", 0.3367, 0.0026, 0.5868], ["N", 0.1701, 0.1688, 0.5855], ["N", 0.3352, 0.5013, 0.5865], ["N", 0.5036, 0.8369, 0.5849], ["N", 0.501, 0.3329, 0.5855], ["N", 0.6687, 0.6701, 0.5852], ["N", 0.8383, 0.0034, 0.5861], ["N", 0.6693, 0.1683, 0.5852], ["N", 0.8334, 0.5019, 0.5859], ["N", 0.0053, 0.8367, 0.5851], ["N", 0.0028, 0.3349, 0.5857], ["Ga", 0.1673, 0.6677, 0.544], ["Ga", 0.3336, 0.0003, 0.5446], ["Ga", 0.1673, 0.1668, 0.544], ["Ga", 0.3335, 0.5, 0.5443], ["Ga", 0.5006, 0.8341, 0.5436], ["Ga", 0.4998, 0.3327, 0.5439], ["Ga", 0.667, 0.6672, 0.5437], ["Ga", 0.8343, 0.0005, 0.5441], ["Ga", 0.6668, 0.1666, 0.5438], ["Ga", 0.8329, 0.5002, 0.5439], ["Ga", 0.0011, 0.834, 0.5439], ["Ga", 0.0005, 0.3331, 0.5439], ["N", 0.0, 0.5, 0.5302], ["N", 0.1667, 0.8333, 0.5302], ["N", 0.0, 0.0, 0.5302], ["N", 0.1667, 0.3333, 0.5302], ["N", 0.3333, 0.6667, 0.5302], ["N", 0.3333, 0.1667, 0.5302], ["N", 0.5, 0.5, 0.5302], ["N", 0.6667, 0.8333, 0.5302], ["N", 0.5, 0.0, 0.5302], ["N", 0.6667, 0.3333, 0.5302], ["N", 0.8333, 0.6667, 0.5302], ["N", 0.8333, 0.1667, 0.5302], ["Ga", 0.0, 0.5, 0.4884], ["Ga", 0.1667, 0.8333, 0.4884], ["Ga", 0.0, 0.0, 0.4884], ["Ga", 0.1667, 0.3333, 0.4884], ["Ga", 0.3333, 0.6667, 0.4884], ["Ga", 0.3333, 0.1667, 0.4884], ["Ga", 0.5, 0.5, 0.4884], ["Ga", 0.6667, 0.8333, 0.4884], ["Ga", 0.5, 0.0, 0.4884], ["Ga", 0.6667, 0.3333, 0.4884], ["Ga", 0.8333, 0.6667, 0.4884], ["Ga", 0.8333, 0.1667, 0.4884], ["N", 0.1667, 0.6667, 0.4747], ["N", 0.3333, 1.0, 0.4747], ["N", 0.1667, 0.1667, 0.4747], ["N", 0.3333, 0.5, 0.4747], ["N", 0.5, 0.8333, 0.4747], ["N", 0.5, 0.3333, 0.4747], ["N", 0.6667, 0.6667, 0.4747], ["N", 0.8333, 1.0, 0.4747], ["N", 0.6667, 0.1667, 0.4747], ["N", 0.8333, 0.5, 0.4747], ["N", 0.0, 0.8333, 0.4747], ["N", 1.0, 0.3333, 0.4747], ["Ga", 0.1667, 0.6667, 0.4329], ["Ga", 0.3333, 1.0, 0.4329], ["Ga", 0.1667, 0.1667, 0.4329], ["Ga", 0.3333, 0.5, 0.4329], ["Ga", 0.5, 0.8333, 0.4329], ["Ga", 0.5, 0.3333, 0.4329], ["Ga", 0.6667, 0.6667, 0.4329], ["Ga", 0.8333, 1.0, 0.4329], ["Ga", 0.6667, 0.1667, 0.4329], ["Ga", 0.8333, 0.5, 0.4329], ["Ga", 0.0, 0.8333, 0.4329], ["Ga", 1.0, 0.3333, 0.4329], ["N", 0.0, 0.5, 0.4192], ["N", 0.1667, 0.8333, 0.4192], ["N", 0.0, 0.0, 0.4192], ["N", 0.1667, 0.3333, 0.4192], ["N", 0.3333, 0.6667, 0.4192], ["N", 0.3333, 0.1667, 0.4192], ["N", 0.5, 0.5, 0.4192], ["N", 0.6667, 0.8333, 0.4192], ["N", 0.5, 0.0, 0.4192], ["N", 0.6667, 0.3333, 0.4192], ["N", 0.8333, 0.6667, 0.4192], ["N", 0.8333, 0.1667, 0.4192], ["Ga", 0.0, 0.5, 0.3774], ["Ga", 0.1667, 0.8333, 0.3774], ["Ga", 0.0, 0.0, 0.3774], ["Ga", 0.1667, 0.3333, 0.3774], ["Ga", 0.3333, 0.6667, 0.3774], ["Ga", 0.3333, 0.1667, 0.3774], ["Ga", 0.5, 0.5, 0.3774], ["Ga", 0.6667, 0.8333, 0.3774], ["Ga", 0.5, 0.0, 0.3774], ["Ga", 0.6667, 0.3333, 0.3774], ["Ga", 0.8333, 0.6667, 0.3774], ["Ga", 0.8333, 0.1667, 0.3774], ["N", 0.1667, 0.6667, 0.3637], ["N", 0.3333, 1.0, 0.3637], ["N", 0.1667, 0.1667, 0.3637], ["N", 0.3333, 0.5, 0.3637], ["N", 0.5, 0.8333, 0.3637], ["N", 0.5, 0.3333, 0.3637], ["N", 0.6667, 0.6667, 0.3637], ["N", 0.8333, 1.0, 0.3637], ["N", 0.6667, 0.1667, 0.3637], ["N", 0.8333, 0.5, 0.3637], ["N", 0.0, 0.8333, 0.3637], ["N", 1.0, 0.3333, 0.3637], ["H", 0.3333, 1.0, 0.342], ["H", 0.1667, 0.1667, 0.342], ["H", 0.3333, 0.5, 0.342], ["H", 0.5, 0.8333, 0.342], ["H", 0.6667, 0.6667, 0.342], ["H", 0.6667, 0.1667, 0.342], ["H", 0.8333, 0.5, 0.342], ["H", 0.0, 0.8333, 0.342], ["H", 1.0, 0.3333, 0.342], ["Ga", 0.0035, 0.5012, 0.9984], ["Ga", 0.17, 0.8355, 0.9986], ["Ga", 0.0003, 0.9986, 0.0008], ["Ga", 0.1701, 0.337, 0.0024], ["Ga", 0.3389, 0.6703, 0.0004], ["Ga", 0.3315, 0.1631, 0.0002], ["Ga", 0.5012, 0.4975, 0.0004], ["Ga", 0.6681, 0.8327, 0.0009], ["Ga", 0.5003, 0.9984, 0.0008], ["Ga", 0.6704, 0.3294, 0.0007], ["Ga", 0.8338, 0.6636, 0.9997], ["Ga", 0.835, 0.1677, 0.0013], ["N", 0.1689, 0.6681, 0.0124], ["N", 0.3326, 0.9986, 0.014], ["N", 0.166, 0.1661, 0.014], ["N", 0.3379, 0.5022, 0.0144], ["N", 0.5034, 0.833, 0.015], ["N", 0.5008, 0.3293, 0.013], ["N", 0.6681, 0.6644, 0.0136], ["N", 0.8353, 0.0004, 0.014], ["N", 0.6679, 0.1646, 0.0145], ["N", 0.8365, 0.4999, 0.0135], ["N", 0.0002, 0.8315, 0.013], ["N", 0.0024, 0.3371, 0.0143], ["Ga", 0.1668, 0.6669, 0.0547], ["Ga", 0.333, 0.9994, 0.0554], ["Ga", 0.1667, 0.1664, 0.0557], ["Ga", 0.3345, 0.5009, 0.0558], ["Ga", 0.5005, 0.8333, 0.0559], ["Ga", 0.5, 0.3325, 0.0552], ["Ga", 0.667, 0.6664, 0.0554], ["Ga", 0.8336, 0.0001, 0.0556], ["Ga", 0.6666, 0.1662, 0.0558], ["Ga", 0.8343, 0.5002, 0.0552], ["Ga", 0.0003, 0.8329, 0.0551], ["Ga", 0.0002, 0.3345, 0.0557], ["N", 0.0, 0.5, 0.0691], ["N", 0.1667, 0.8333, 0.0691], ["N", 0.0, 0.0, 0.0691], ["N", 0.1667, 0.3333, 0.0691], ["N", 0.3333, 0.6667, 0.0691], ["N", 0.3333, 0.1667, 0.0691], ["N", 0.5, 0.5, 0.0691], ["N", 0.6667, 0.8333, 0.0691], ["N", 0.5, 0.0, 0.0691], ["N", 0.6667, 0.3333, 0.0691], ["N", 0.8333, 0.6667, 0.0691], ["N", 0.8333, 0.1667, 0.0691], ["Ga", 0.0, 0.5, 0.111], ["Ga", 0.1667, 0.8333, 0.111], ["Ga", 0.0, 0.0, 0.111], ["Ga", 0.1667, 0.3333, 0.111], ["Ga", 0.3333, 0.6667, 0.111], ["Ga", 0.3333, 0.1667, 0.111], ["Ga", 0.5, 0.5, 0.111], ["Ga", 0.6667, 0.8333, 0.111], ["Ga", 0.5, 0.0, 0.111], ["Ga", 0.6667, 0.3333, 0.111], ["Ga", 0.8333, 0.6667, 0.111], ["Ga", 0.8333, 0.1667, 0.111], ["N", 0.1667, 0.6667, 0.1246], ["N", 0.3333, 1.0, 0.1246], ["N", 0.1667, 0.1667, 0.1246], ["N", 0.3333, 0.5, 0.1246], ["N", 0.5, 0.8333, 0.1246], ["N", 0.5, 0.3333, 0.1246], ["N", 0.6667, 0.6667, 0.1246], ["N", 0.8333, 1.0, 0.1246], ["N", 0.6667, 0.1667, 0.1246], ["N", 0.8333, 0.5, 0.1246], ["N", 0.0, 0.8333, 0.1246], ["N", 1.0, 0.3333, 0.1246], ["Ga", 0.1667, 0.6667, 0.1664], ["Ga", 0.3333, 1.0, 0.1664], ["Ga", 0.1667, 0.1667, 0.1664], ["Ga", 0.3333, 0.5, 0.1664], ["Ga", 0.5, 0.8333, 0.1664], ["Ga", 0.5, 0.3333, 0.1664], ["Ga", 0.6667, 0.6667, 0.1664], ["Ga", 0.8333, 1.0, 0.1664], ["Ga", 0.6667, 0.1667, 0.1664], ["Ga", 0.8333, 0.5, 0.1664], ["Ga", 0.0, 0.8333, 0.1664], ["Ga", 1.0, 0.3333, 0.1664], ["N", 0.0, 0.5, 0.1801], ["N", 0.1667, 0.8333, 0.1801], ["N", 0.0, 0.0, 0.1801], ["N", 0.1667, 0.3333, 0.1801], ["N", 0.3333, 0.6667, 0.1801], ["N", 0.3333, 0.1667, 0.1801], ["N", 0.5, 0.5, 0.1801], ["N", 0.6667, 0.8333, 0.1801], ["N", 0.5, 0.0, 0.1801], ["N", 0.6667, 0.3333, 0.1801], ["N", 0.8333, 0.6667, 0.1801], ["N", 0.8333, 0.1667, 0.1801], ["Ga", 0.0, 0.5, 0.2219], ["Ga", 0.1667, 0.8333, 0.2219], ["Ga", 0.0, 0.0, 0.2219], ["Ga", 0.1667, 0.3333, 0.2219], ["Ga", 0.3333, 0.6667, 0.2219], ["Ga", 0.3333, 0.1667, 0.2219], ["Ga", 0.5, 0.5, 0.2219], ["Ga", 0.6667, 0.8333, 0.2219], ["Ga", 0.5, 0.0, 0.2219], ["Ga", 0.6667, 0.3333, 0.2219], ["Ga", 0.8333, 0.6667, 0.2219], ["Ga", 0.8333, 0.1667, 0.2219], ["N", 0.1667, 0.6667, 0.2356], ["N", 0.3333, 1.0, 0.2356], ["N", 0.1667, 0.1667, 0.2356], ["N", 0.3333, 0.5, 0.2356], ["N", 0.5, 0.8333, 0.2356], ["N", 0.5, 0.3333, 0.2356], ["N", 0.6667, 0.6667, 0.2356], ["N", 0.8333, 1.0, 0.2356], ["N", 0.6667, 0.1667, 0.2356], ["N", 0.8333, 0.5, 0.2356], ["N", 0.0, 0.8333, 0.2356], ["N", 1.0, 0.3333, 0.2356], ["H", 0.3333, 1.0, 0.2574], ["H", 0.1667, 0.1667, 0.2574], ["H", 0.3333, 0.5, 0.2574], ["H", 0.5, 0.8333, 0.2574], ["H", 0.6667, 0.6667, 0.2574], ["H", 0.6667, 0.1667, 0.2574], ["H", 0.8333, 0.5, 0.2574], ["H", 0.0, 0.8333, 0.2574], ["H", 1.0, 0.3333, 0.2574], ["Ta", 0.9737, 0.493, 0.6751], ["O", 0.38, 0.6129, 0.736], ["O", 0.7455, 0.8791, 0.9047], ["O", 0.1058, 0.7666, 0.7839], ["Ta", 0.4938, 0.8239, 0.664], ["O", 0.2895, 0.4227, 0.803], ["O", 0.1136, 0.0633, 0.7588], ["O", 0.1483, 0.8391, 0.9589], ["O", 0.3644, 0.6735, 0.9614], ["O", 0.4426, 0.5788, 0.8595], ["O", 0.6963, 0.3366, 0.9614], ["Sc", 0.8457, 0.0126, 0.6614], ["O", 0.1658, 0.7014, 0.8978], ["O", 0.7116, 0.2091, 0.8707], ["Sc", 0.0947, 0.3672, 0.8141], ["O", 0.4922, 0.9782, 0.963], ["Sc", 0.247, 0.6636, 0.7202], ["O", 0.1636, 0.3108, 0.6391], ["Sc", 0.5122, 0.3421, 0.6632], ["O", 0.594, 0.0225, 0.9093], ["O", 0.3672, 0.7046, 0.6373], ["O", 0.4122, 0.724, 0.798], ["O", 0.4543, 0.6899, 0.9078], ["Sc", 0.6459, 0.4815, 0.7709], ["O", 0.1251, 0.8947, 0.8545], ["Sc", 0.6543, 0.4692, 0.9402], ["O", 0.0159, 0.0127, 0.6397], ["O", 0.1372, 0.522, 0.6907], ["O", 0.9721, 0.4385, 0.8003], ["O", 0.4978, 0.4811, 0.9604], ["Sc", 0.4908, 0.1752, 0.8204], ["O", 0.8232, 0.5113, 0.7469], ["Sc", 0.7822, 0.0632, 0.8829], ["O", 0.5183, 0.167, 0.6857], ["Ta", 0.5481, 0.1439, 0.8905], ["Sc", 0.7007, 0.4807, 0.8771], ["O", 0.9995, 0.5076, 0.9581], ["O", 0.3412, 0.3293, 0.6878], ["O", 0.0151, 0.1441, 0.6868], ["Sc", 0.3347, 0.2114, 0.7684], ["O", 0.5353, 0.4997, 0.6373], ["O", 0.6501, 0.3009, 0.6385], ["O", 0.935, 0.2276, 0.9086], ["Sc", 0.8288, 0.8219, 0.9378], ["O", 0.4241, 0.4011, 0.7519], ["O", 0.9937, 0.4948, 0.6368], ["Sc", 0.973, 0.0002, 0.7191], ["O", 0.6487, 0.5947, 0.9074], ["O", 0.9609, 0.819, 0.7387], ["O", 0.8574, 0.0296, 0.7438], ["Sc", 0.3341, 0.0009, 0.7021], ["O", 0.3357, 0.7779, 0.8535], ["Sc", 0.026, 0.1896, 0.9434], ["O", 0.3092, 0.9959, 0.9083], ["O", 0.7236, 0.6635, 0.8569], ["Ta", 0.1748, 0.0015, 0.934], ["O", 0.2922, 0.1224, 0.8096], ["Ta", 0.5472, 0.8662, 0.8192], ["Ta", 0.187, 0.1974, 0.6653], ["Sc", 0.9079, 0.0166, 0.782], ["O", 0.5581, 0.3531, 0.8479], ["O", 0.7073, 0.8793, 0.8023], ["O", 0.3341, 0.058, 0.7448], ["O", 0.6797, 0.8366, 0.9614], ["Ta", 0.6085, 0.7139, 0.8819], ["O", 0.5223, 0.6898, 0.6836], ["Sc", 0.0157, 0.6662, 0.9305], ["O", 0.8447, 0.7005, 0.6375], ["O", 0.8188, 0.3189, 0.6855], ["O", 0.8182, 0.16, 0.6388], ["O", 0.9642, 0.0974, 0.8644], ["Sc", 0.7752, 0.7237, 0.8151], ["O", 0.9565, 0.8983, 0.8085], ["Sc", 0.3474, 0.5093, 0.9413], ["O", 0.3313, 0.1892, 0.6403], ["Ta", 0.2516, 0.8679, 0.8733], ["O", 0.8214, 0.6537, 0.9591], ["O", 0.2903, 0.1274, 0.9616], ["O", 0.1605, 0.8324, 0.6394], ["O", 0.2261, 0.4261, 0.9062], ["O", 0.572, 0.3104, 0.9072], ["Sc", 0.5276, 0.8573, 0.9409], ["O", 0.9531, 0.6437, 0.6872], ["Sc", 0.6755, 0.6714, 0.6594], ["O", 0.5247, 0.0006, 0.6392], ["Sc", 0.8516, 0.3396, 0.9373], ["O", 0.5514, 0.0304, 0.8125], ["O", 0.1004, 0.5648, 0.7502], ["Sc", 0.8078, 0.6478, 0.7173], ["O", 0.8457, 0.8409, 0.6873], ["Ta", 0.1191, 0.2608, 0.8806], ["O", 0.1943, 0.8196, 0.7254], ["O", 0.6384, 0.5171, 0.6896], ["Sc", 0.2739, 0.5948, 0.8781], ["Sc", 0.4209, 0.5709, 0.7752], ["O", 0.3821, 0.8445, 0.6917], ["O", 0.5355, 0.2855, 0.7855], ["Sc", 0.0183, 0.8357, 0.6614], ["Ta", 0.1415, 0.8978, 0.755], ["O", 0.1211, 0.4124, 0.8572], ["O", 0.1818, 0.3499, 0.963], ["O", 0.026, 0.1706, 0.8087], ["O", 0.6283, 0.8737, 0.8581], ["O", 0.8219, 0.59, 0.7981], ["Ta", 0.6674, 0.1646, 0.6642], ["O", 0.9936, 0.9973, 0.9596], ["O", 0.6723, 0.8431, 0.639], ["O", 0.8414, 0.4977, 0.9112], ["O", 0.5699, 0.5682, 0.8025], ["O", 0.6709, 0.0073, 0.6819], ["Sc", 0.1078, 0.0539, 0.8308], ["Sc", 0.478, 0.5247, 0.7147], ["O", 0.1382, 0.1413, 0.9133], ["O", 0.0037, 0.8389, 0.917], ["O", 0.1675, 0.0173, 0.6883], ["O", 0.8638, 0.1935, 0.9625], ["Ta", 0.9714, 0.5676, 0.7751], ["Sc", 0.4291, 0.4281, 0.8325], ["O", 0.6506, 0.6258, 0.7419], ["O", 0.248, 0.2525, 0.8564], ["O", 0.42, 0.0518, 0.8603]]}, "structure_after_r2scan": {"lattice_angstrom": [[9.567, 5.524, 0.0], [-9.567, 5.524, 0.0], [0.0, 0.0, 46.815]], "sites_fractional": [["Ga", 1.0, 0.5017, 0.5982], ["Ga", 0.1669, 0.8328, 0.6006], ["Ga", 0.0031, 0.0005, 0.5995], ["Ga", 0.1654, 0.3319, 0.6002], ["Ga", 0.3346, 0.6696, 0.5991], ["Ga", 0.3319, 0.1669, 0.6005], ["Ga", 0.5015, 0.4995, 0.599], ["Ga", 0.6663, 0.8352, 0.5987], ["Ga", 0.5009, 0.0004, 0.5996], ["Ga", 0.665, 0.3315, 0.599], ["Ga", 0.835, 0.6708, 0.5991], ["Ga", 0.8328, 0.1683, 0.5995], ["N", 0.1675, 0.6671, 0.5856], ["N", 0.3346, 0.0016, 0.5868], ["N", 0.1674, 0.1673, 0.5856], ["N", 0.3328, 0.5, 0.5869], ["N", 0.5014, 0.8357, 0.585], ["N", 0.4987, 0.3313, 0.5856], ["N", 0.6663, 0.6687, 0.5853], ["N", 0.8356, 0.0018, 0.5863], ["N", 0.6669, 0.1668, 0.5853], ["N", 0.831, 0.5005, 0.5861], ["N", 0.0021, 0.8355, 0.5851], ["N", 0.0003, 0.3338, 0.5861], ["Ga", 0.167, 0.6674, 0.544], ["Ga", 0.3334, 0.0004, 0.5447], ["Ga", 0.1669, 0.1666, 0.5442], ["Ga", 0.3331, 0.4999, 0.5445], ["Ga", 0.5004, 0.834, 0.5438], ["Ga", 0.4995, 0.3326, 0.5441], ["Ga", 0.6668, 0.6671, 0.5439], ["Ga", 0.834, 0.0003, 0.5443], ["Ga", 0.6666, 0.1664, 0.5439], ["Ga", 0.8326, 0.5002, 0.5441], ["Ga", 0.0006, 0.8339, 0.544], ["Ga", 0.0002, 0.3331, 0.5442], ["N", 0.0, 0.5, 0.5302], ["N", 0.1667, 0.8333, 0.5302], ["N", 0.0, 0.0, 0.5302], ["N", 0.1667, 0.3333, 0.5302], ["N", 0.3333, 0.6667, 0.5302], ["N", 0.3333, 0.1667, 0.5302], ["N", 0.5, 0.5, 0.5302], ["N", 0.6667, 0.8333, 0.5302], ["N", 0.5, 0.0, 0.5302], ["N", 0.6667, 0.3333, 0.5302], ["N", 0.8333, 0.6667, 0.5302], ["N", 0.8333, 0.1667, 0.5302], ["Ga", 0.0, 0.5, 0.4884], ["Ga", 0.1667, 0.8333, 0.4884], ["Ga", 0.0, 0.0, 0.4884], ["Ga", 0.1667, 0.3333, 0.4884], ["Ga", 0.3333, 0.6667, 0.4884], ["Ga", 0.3333, 0.1667, 0.4884], ["Ga", 0.5, 0.5, 0.4884], ["Ga", 0.6667, 0.8333, 0.4884], ["Ga", 0.5, 0.0, 0.4884], ["Ga", 0.6667, 0.3333, 0.4884], ["Ga", 0.8333, 0.6667, 0.4884], ["Ga", 0.8333, 0.1667, 0.4884], ["N", 0.1667, 0.6667, 0.4747], ["N", 0.3333, 1.0, 0.4747], ["N", 0.1667, 0.1667, 0.4747], ["N", 0.3333, 0.5, 0.4747], ["N", 0.5, 0.8333, 0.4747], ["N", 0.5, 0.3333, 0.4747], ["N", 0.6667, 0.6667, 0.4747], ["N", 0.8333, 1.0, 0.4747], ["N", 0.6667, 0.1667, 0.4747], ["N", 0.8333, 0.5, 0.4747], ["N", 0.0, 0.8333, 0.4747], ["N", 1.0, 0.3333, 0.4747], ["Ga", 0.1667, 0.6667, 0.4329], ["Ga", 0.3333, 1.0, 0.4329], ["Ga", 0.1667, 0.1667, 0.4329], ["Ga", 0.3333, 0.5, 0.4329], ["Ga", 0.5, 0.8333, 0.4329], ["Ga", 0.5, 0.3333, 0.4329], ["Ga", 0.6667, 0.6667, 0.4329], ["Ga", 0.8333, 1.0, 0.4329], ["Ga", 0.6667, 0.1667, 0.4329], ["Ga", 0.8333, 0.5, 0.4329], ["Ga", 0.0, 0.8333, 0.4329], ["Ga", 1.0, 0.3333, 0.4329], ["N", 0.0, 0.5, 0.4192], ["N", 0.1667, 0.8333, 0.4192], ["N", 0.0, 0.0, 0.4192], ["N", 0.1667, 0.3333, 0.4192], ["N", 0.3333, 0.6667, 0.4192], ["N", 0.3333, 0.1667, 0.4192], ["N", 0.5, 0.5, 0.4192], ["N", 0.6667, 0.8333, 0.4192], ["N", 0.5, 0.0, 0.4192], ["N", 0.6667, 0.3333, 0.4192], ["N", 0.8333, 0.6667, 0.4192], ["N", 0.8333, 0.1667, 0.4192], ["Ga", 0.0, 0.5, 0.3774], ["Ga", 0.1667, 0.8333, 0.3774], ["Ga", 0.0, 0.0, 0.3774], ["Ga", 0.1667, 0.3333, 0.3774], ["Ga", 0.3333, 0.6667, 0.3774], ["Ga", 0.3333, 0.1667, 0.3774], ["Ga", 0.5, 0.5, 0.3774], ["Ga", 0.6667, 0.8333, 0.3774], ["Ga", 0.5, 0.0, 0.3774], ["Ga", 0.6667, 0.3333, 0.3774], ["Ga", 0.8333, 0.6667, 0.3774], ["Ga", 0.8333, 0.1667, 0.3774], ["N", 0.1667, 0.6667, 0.3637], ["N", 0.3333, 1.0, 0.3637], ["N", 0.1667, 0.1667, 0.3637], ["N", 0.3333, 0.5, 0.3637], ["N", 0.5, 0.8333, 0.3637], ["N", 0.5, 0.3333, 0.3637], ["N", 0.6667, 0.6667, 0.3637], ["N", 0.8333, 1.0, 0.3637], ["N", 0.6667, 0.1667, 0.3637], ["N", 0.8333, 0.5, 0.3637], ["N", 0.0, 0.8333, 0.3637], ["N", 1.0, 0.3333, 0.3637], ["H", 0.3333, 1.0, 0.342], ["H", 0.1667, 0.1667, 0.342], ["H", 0.3333, 0.5, 0.342], ["H", 0.5, 0.8333, 0.342], ["H", 0.6667, 0.6667, 0.342], ["H", 0.6667, 0.1667, 0.342], ["H", 0.8333, 0.5, 0.342], ["H", 0.0, 0.8333, 0.342], ["H", 1.0, 0.3333, 0.342], ["Ga", 0.0012, 0.5012, 0.998], ["Ga", 0.1678, 0.8352, 0.9984], ["Ga", 0.9988, 0.9997, 0.0005], ["Ga", 0.1689, 0.3376, 0.0018], ["Ga", 0.3379, 0.6702, 0.9997], ["Ga", 0.3301, 0.1631, 0.9997], ["Ga", 0.4991, 0.4977, 0.0003], ["Ga", 0.666, 0.8334, 0.0006], ["Ga", 0.4992, 0.9983, 0.0002], ["Ga", 0.6688, 0.3301, 0.0009], ["Ga", 0.8314, 0.6638, 0.9992], ["Ga", 0.8339, 0.1685, 0.0008], ["N", 0.1678, 0.6681, 0.012], ["N", 0.3314, 0.9986, 0.0136], ["N", 0.1651, 0.1668, 0.0137], ["N", 0.3362, 0.5024, 0.0142], ["N", 0.5016, 0.833, 0.0148], ["N", 0.4991, 0.3295, 0.0129], ["N", 0.6665, 0.665, 0.0134], ["N", 0.8339, 0.001, 0.0138], ["N", 0.6667, 0.1647, 0.0142], ["N", 0.8354, 0.501, 0.0134], ["N", 0.9984, 0.8321, 0.0127], ["N", 0.0014, 0.3376, 0.014], ["Ga", 0.1667, 0.6668, 0.0545], ["Ga", 0.3329, 0.9995, 0.0552], ["Ga", 0.1665, 0.1666, 0.0555], ["Ga", 0.3341, 0.5009, 0.0557], ["Ga", 0.5002, 0.8332, 0.0557], ["Ga", 0.4997, 0.3325, 0.0551], ["Ga", 0.6669, 0.6665, 0.0552], ["Ga", 0.8334, 0.0002, 0.0555], ["Ga", 0.6664, 0.166, 0.0556], ["Ga", 0.8342, 0.5006, 0.0551], ["Ga", 0.9998, 0.8329, 0.055], ["Ga", 0.0001, 0.3346, 0.0555], ["N", 0.0, 0.5, 0.0691], ["N", 0.1667, 0.8333, 0.0691], ["N", 0.0, 0.0, 0.0691], ["N", 0.1667, 0.3333, 0.0691], ["N", 0.3333, 0.6667, 0.0691], ["N", 0.3333, 0.1667, 0.0691], ["N", 0.5, 0.5, 0.0691], ["N", 0.6667, 0.8333, 0.0691], ["N", 0.5, 0.0, 0.0691], ["N", 0.6667, 0.3333, 0.0691], ["N", 0.8333, 0.6667, 0.0691], ["N", 0.8333, 0.1667, 0.0691], ["Ga", 0.0, 0.5, 0.111], ["Ga", 0.1667, 0.8333, 0.111], ["Ga", 0.0, 0.0, 0.111], ["Ga", 0.1667, 0.3333, 0.111], ["Ga", 0.3333, 0.6667, 0.111], ["Ga", 0.3333, 0.1667, 0.111], ["Ga", 0.5, 0.5, 0.111], ["Ga", 0.6667, 0.8333, 0.111], ["Ga", 0.5, 0.0, 0.111], ["Ga", 0.6667, 0.3333, 0.111], ["Ga", 0.8333, 0.6667, 0.111], ["Ga", 0.8333, 0.1667, 0.111], ["N", 0.1667, 0.6667, 0.1246], ["N", 0.3333, 1.0, 0.1246], ["N", 0.1667, 0.1667, 0.1246], ["N", 0.3333, 0.5, 0.1246], ["N", 0.5, 0.8333, 0.1246], ["N", 0.5, 0.3333, 0.1246], ["N", 0.6667, 0.6667, 0.1246], ["N", 0.8333, 1.0, 0.1246], ["N", 0.6667, 0.1667, 0.1246], ["N", 0.8333, 0.5, 0.1246], ["N", 0.0, 0.8333, 0.1246], ["N", 1.0, 0.3333, 0.1246], ["Ga", 0.1667, 0.6667, 0.1664], ["Ga", 0.3333, 1.0, 0.1664], ["Ga", 0.1667, 0.1667, 0.1664], ["Ga", 0.3333, 0.5, 0.1664], ["Ga", 0.5, 0.8333, 0.1664], ["Ga", 0.5, 0.3333, 0.1664], ["Ga", 0.6667, 0.6667, 0.1664], ["Ga", 0.8333, 1.0, 0.1664], ["Ga", 0.6667, 0.1667, 0.1664], ["Ga", 0.8333, 0.5, 0.1664], ["Ga", 0.0, 0.8333, 0.1664], ["Ga", 1.0, 0.3333, 0.1664], ["N", 0.0, 0.5, 0.1801], ["N", 0.1667, 0.8333, 0.1801], ["N", 0.0, 0.0, 0.1801], ["N", 0.1667, 0.3333, 0.1801], ["N", 0.3333, 0.6667, 0.1801], ["N", 0.3333, 0.1667, 0.1801], ["N", 0.5, 0.5, 0.1801], ["N", 0.6667, 0.8333, 0.1801], ["N", 0.5, 0.0, 0.1801], ["N", 0.6667, 0.3333, 0.1801], ["N", 0.8333, 0.6667, 0.1801], ["N", 0.8333, 0.1667, 0.1801], ["Ga", 0.0, 0.5, 0.2219], ["Ga", 0.1667, 0.8333, 0.2219], ["Ga", 0.0, 0.0, 0.2219], ["Ga", 0.1667, 0.3333, 0.2219], ["Ga", 0.3333, 0.6667, 0.2219], ["Ga", 0.3333, 0.1667, 0.2219], ["Ga", 0.5, 0.5, 0.2219], ["Ga", 0.6667, 0.8333, 0.2219], ["Ga", 0.5, 0.0, 0.2219], ["Ga", 0.6667, 0.3333, 0.2219], ["Ga", 0.8333, 0.6667, 0.2219], ["Ga", 0.8333, 0.1667, 0.2219], ["N", 0.1667, 0.6667, 0.2356], ["N", 0.3333, 1.0, 0.2356], ["N", 0.1667, 0.1667, 0.2356], ["N", 0.3333, 0.5, 0.2356], ["N", 0.5, 0.8333, 0.2356], ["N", 0.5, 0.3333, 0.2356], ["N", 0.6667, 0.6667, 0.2356], ["N", 0.8333, 1.0, 0.2356], ["N", 0.6667, 0.1667, 0.2356], ["N", 0.8333, 0.5, 0.2356], ["N", 0.0, 0.8333, 0.2356], ["N", 1.0, 0.3333, 0.2356], ["H", 0.3333, 1.0, 0.2574], ["H", 0.1667, 0.1667, 0.2574], ["H", 0.3333, 0.5, 0.2574], ["H", 0.5, 0.8333, 0.2574], ["H", 0.6667, 0.6667, 0.2574], ["H", 0.6667, 0.1667, 0.2574], ["H", 0.8333, 0.5, 0.2574], ["H", 0.0, 0.8333, 0.2574], ["H", 1.0, 0.3333, 0.2574], ["Ta", 0.9722, 0.4942, 0.6758], ["O", 0.3649, 0.6131, 0.7359], ["O", 0.7294, 0.8689, 0.9045], ["O", 0.0834, 0.7583, 0.7865], ["Ta", 0.483, 0.8255, 0.6648], ["O", 0.2717, 0.3916, 0.7986], ["O", 0.0816, 0.0674, 0.7585], ["O", 0.1417, 0.8367, 0.9587], ["O", 0.3635, 0.6718, 0.9607], ["O", 0.4304, 0.5732, 0.8572], ["O", 0.6912, 0.3371, 0.9616], ["Sc", 0.838, 0.0096, 0.6618], ["O", 0.1507, 0.6905, 0.8966], ["O", 0.7041, 0.1978, 0.8671], ["Sc", 0.0832, 0.3595, 0.8126], ["O", 0.4926, 0.9772, 0.9624], ["Sc", 0.2368, 0.6745, 0.7212], ["O", 0.1553, 0.3041, 0.6393], ["Sc", 0.5048, 0.3399, 0.6636], ["O", 0.5807, 0.02, 0.9067], ["O", 0.3616, 0.7061, 0.6375], ["O", 0.374, 0.6964, 0.8001], ["O", 0.4386, 0.6831, 0.9066], ["Sc", 0.6215, 0.4724, 0.7699], ["O", 0.1063, 0.8816, 0.8538], ["Sc", 0.6462, 0.4658, 0.9399], ["O", 0.0091, 0.0094, 0.6399], ["O", 0.1386, 0.5298, 0.6906], ["O", 0.9674, 0.4398, 0.7991], ["O", 0.4922, 0.48, 0.9604], ["Sc", 0.4289, 0.1288, 0.8175], ["O", 0.7977, 0.5012, 0.7474], ["Sc", 0.7694, 0.0547, 0.8822], ["O", 0.5139, 0.1668, 0.6865], ["Ta", 0.5417, 0.1441, 0.8866], ["Sc", 0.6888, 0.4751, 0.877], ["O", 0.9915, 0.5047, 0.9576], ["O", 0.3336, 0.3266, 0.6876], ["O", 0.0075, 0.1369, 0.6875], ["Sc", 0.286, 0.2279, 0.7701], ["O", 0.5313, 0.4978, 0.6375], ["O", 0.6424, 0.2967, 0.6386], ["O", 0.9283, 0.2207, 0.907], ["Sc", 0.8229, 0.8239, 0.9376], ["O", 0.4137, 0.4026, 0.7499], ["O", 0.9876, 0.4964, 0.6372], ["Sc", 0.9602, 0.992, 0.7202], ["O", 0.6221, 0.5764, 0.9062], ["O", 0.9683, 0.8189, 0.7399], ["O", 0.8216, 1.0, 0.7423], ["Sc", 0.329, 0.012, 0.7067], ["O", 0.3273, 0.7749, 0.8531], ["Sc", 0.0227, 0.1919, 0.9422], ["O", 0.2937, 0.9868, 0.9072], ["O", 0.7095, 0.6549, 0.8564], ["Ta", 0.1683, 0.9989, 0.9342], ["O", 0.2303, 0.052, 0.802], ["Ta", 0.5067, 0.8451, 0.8203], ["Ta", 0.179, 0.1913, 0.6656], ["Sc", 0.8667, 0.0064, 0.7813], ["O", 0.54, 0.335, 0.852], ["O", 0.6679, 0.8638, 0.8021], ["O", 0.316, 0.0907, 0.7464], ["O", 0.6746, 0.8376, 0.9611], ["Ta", 0.5919, 0.7039, 0.8808], ["O", 0.5154, 0.692, 0.6839], ["Sc", 0.0049, 0.6625, 0.9305], ["O", 0.8388, 0.7001, 0.6376], ["O", 0.8173, 0.317, 0.6853], ["O", 0.8122, 0.1559, 0.639], ["O", 0.9535, 0.0834, 0.8638], ["Sc", 0.7492, 0.7123, 0.8143], ["O", 0.9247, 0.8884, 0.8056], ["Sc", 0.3436, 0.5069, 0.94], ["O", 0.3253, 0.1868, 0.6403], ["Ta", 0.2337, 0.8584, 0.8731], ["O", 0.8149, 0.6537, 0.9584], ["O", 0.2884, 0.1268, 0.961], ["O", 0.1521, 0.8299, 0.6387], ["O", 0.222, 0.4153, 0.9045], ["O", 0.5726, 0.3014, 0.9077], ["Sc", 0.5224, 0.8558, 0.9395], ["O", 0.9492, 0.6431, 0.6883], ["Sc", 0.6699, 0.671, 0.6598], ["O", 0.52, 0.9997, 0.6394], ["Sc", 0.8404, 0.3359, 0.937], ["O", 0.505, 0.0027, 0.8084], ["O", 0.0718, 0.5689, 0.7471], ["Sc", 0.8009, 0.6492, 0.7182], ["O", 0.8385, 0.8327, 0.6882], ["Ta", 0.1125, 0.2487, 0.8789], ["O", 0.2222, 0.8466, 0.7353], ["O", 0.63, 0.5175, 0.6903], ["Sc", 0.2631, 0.584, 0.8771], ["Sc", 0.4057, 0.568, 0.774], ["O", 0.3661, 0.8459, 0.6916], ["O", 0.4712, 0.2971, 0.7958], ["Sc", 0.014, 0.8325, 0.6618], ["Ta", 0.138, 0.9154, 0.7616], ["O", 0.1138, 0.4007, 0.8557], ["O", 0.1789, 0.3505, 0.9622], ["O", 0.9989, 0.161, 0.8079], ["O", 0.6124, 0.8651, 0.8575], ["O", 0.796, 0.578, 0.7979], ["Ta", 0.662, 0.1646, 0.6648], ["O", 0.9905, 0.9995, 0.9591], ["O", 0.6659, 0.8407, 0.6392], ["O", 0.832, 0.4969, 0.9113], ["O", 0.5519, 0.5668, 0.8015], ["O", 0.6619, 0.0037, 0.682], ["Sc", 0.071, 0.031, 0.8297], ["Sc", 0.4676, 0.5276, 0.7134], ["O", 0.1333, 0.1371, 0.9123], ["O", 0.9957, 0.8369, 0.9169], ["O", 0.1642, 0.0136, 0.6882], ["O", 0.8607, 0.1943, 0.9618], ["Ta", 0.9542, 0.5675, 0.7751], ["Sc", 0.4277, 0.4123, 0.8296], ["O", 0.6393, 0.6256, 0.7426], ["O", 0.2315, 0.2323, 0.8526], ["O", 0.3991, 0.0426, 0.8585]]}, "definitions": "The barrier for holes is the channel's valence edge less the insulator's, and that for electrons is the insulator's conduction edge less the channel's. By our own rule, the glass's valence edge passes over one filled level for every 20 anions, which in oxides usually puts it 0.2 to 0.7 eV under the highest, and with nitrogen can put it further. Its conduction edge passes over up to as many empty levels that are spread over fewer than ten atoms.", "run_times": ["r²SCAN and HSE06 on the channel's crystal (4 atoms): 11 s on 16 vCPUs (Intel Xeon).", "melt, quench and vibrations of the glass with PET-MAD, 6 runs (101 atoms): 3,150 to 4,320 s each on 4 vCPUs (AMD EPYC).", "r²SCAN relaxation of the glass in the DFT code, 6 runs (101 atoms): 267 to 1,305 s each on 16 vCPUs (AMD EPYC, Intel Xeon).", "levels of the glass in the DFT code, once with HSE06 and twice with dielectric-dependent PBE0, 6 runs (101 atoms): 251 to 356 s each on 16 vCPUs (AMD EPYC).", "melt and quench of the insulator on the channel with PET-MAD, 10 runs (289 atoms): 816 to 2,379 s each on 16 vCPUs (AMD EPYC, Intel Xeon).", "r²SCAN relaxation of the stack in the DFT code, 10 runs (379 atoms): 328 to 994 s each on 16 vCPUs (AMD EPYC, Intel Xeon)."]}